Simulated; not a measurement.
{"step": "Ru(dmpd)2* + H* → Ru(dmpd)* + Hdmpd*", "covered_by": "H*, 8 in the cell, or 5.0 a nm²", "abbreviations": {"dmpd": "2,4-dimethylpentadienyl, C7H11", "Hdmpd": "2,4-dimethyl-1,3-pentadiene, C7H12"}, "face": "Ru(0001)", "about": "Part of a network of reactions for the thermal atomic layer deposition of Ru on itself. The slab was cut from the crystal at rev-vdW-DF2's lattice (a = 2.711, c = 4.276 Å), and is 6.4 Å thick, with its lowest 50% of atoms held. In rev-vdW-DF2's tests of this slab with Cl, CO and an adatom, a finer k-mesh than the energies' moved an energy of adsorption by up to 0.01 eV (0.5%), a wider cell (where the site was the same) by 0.01 eV (0.6%), and more held layers by 0.07 eV (3.3%), where the percentages are of those energies' mean size.", "method": "Plane-wave PAW DFT in our DFT code. rev-vdW-DF2 made the structures and vibrations, from starts that learned potentials proposed, and r²SCAN+rVV10, optB88-vdW and RPBE are single points on those structures. optB88-vdW is close kin to rev-vdW-DF2, so their agreement shows little. RPBE has no dispersion, so it binds large fragments too weakly, to the slab and to each other. A star marks what is adsorbed. Energies are electronic, with no zero-point energy unless they say so. PET-MAD ran with D3 dispersion. The slab is Ru100, with its lowest 50 atoms held, in a cell of 1.59 nm² by 27.5 Å, with a dipole correction. Its k-mesh is 2×2 shifted for structures and 3×3 shifted for energies, which are extrapolated from a Gaussian smearing of 0.2 eV. Each energy had a search for lower electronic states. rev-vdW-DF2's also tested for a magnet, and the other methods have spin only where it found one. In a bond or a structure the slab's atoms are marked (s) and the layer's (l), and z is from the slab's highest atom under the layer alone. Atoms count as bonded within 1.22 times the sum of their covalent radii plus 0.1 Å, and hollows of different stacking aren't told apart. Wavenumbers are with the slab held still, so by the reduced mass the stretch of a bond to one of its atoms is too low, by up to about half where that atom is much the lighter. The layer is held still too, so the stretch of a heavy atom's bond to one of its light atoms can be several times too low. The layer's copies are spectators, and whatever the equation names is added to them. Every structure has that same count, which stay whole on the slab but are arranged anew, and its energy is taken against the layer alone, as its own search arranged it, which needn't be the lowest way. What is added can squeeze the spectators into the rest of a small cell, which can cost more than on a wide face at this coverage. Only a metal atom that is added, bare or in a complex, may bond to spectators, and not if one of its ligands is their like. Any other bond to one counts as another species, and so as another step. Whether such a layer would form, or last at a process's temperature, isn't tested here. Each reactant and product is at its lowest found, in a cell of its own with the whole layer. But Ru(dmpd)2* was sought by landing the free molecule, so a lower form may lie behind a barrier. A path may pass through such a form, and the values still count from the given one.", "the_layer_alone_in_rev-vdW-DF2": {"copies_by_their_bonds": {"H to 3 Ru": 8}}, "search": "The learned potential PET-MAD began 64 scans, tried tops in 96 further arrangements of the spectators, and refined the lowest. Another search began from a low pose of Ru(dmpd)2* that DFT had relaxed. DFT tried only the lowest few paths, and a lower one may exist. Moves between sites, of the spectators too, are taken to be faster than the step.", "known_errors": ["Against 15 barriers of small molecules on Ru, Rh, Ir and NiAl, derived from measurements (three are those of functionals that match molecular beams, one of them RPBE), the mean absolute error was 0.41 eV (46% of the mean size) in rev-vdW-DF2, 0.50 (55%) in r²SCAN+rVV10, 0.35 (39%) in optB88-vdW and 0.16 (18%) in RPBE. On average rev-vdW-DF2 put the 7 from the gas 0.56 eV (77%) too low, the 5 splittings on the surface 0.29 eV (31%) too low and the 3 recombinations 0.28 eV (22%) too high. In rev-vdW-DF2, 29 differences between them of over 0.2 eV (0.87 on average) were 58% off, and 86% had the right sign. So rev-vdW-DF2 missed our pass mark (0.2 eV and 25%, with differences under 50% off and 85% right in sign). RPBE met it. Trends between faces are barely tested. No measured case had a halogen, a precursor or a large ligand, or was on Mo or a silicide.", "In all 26 whole reactions that were checked against tabulated enthalpies (of metal halides, carbonyls and RuO₄), all four methods put the way from the gaseous precursor to the film too far uphill, by a mean 1.6 to 1.9 eV a molecule (47% to 57% of the mean size). Their spread doesn't show this error, and how it's shared among the steps is unknown.", "That check is of clean faces. Among spectators only two values were checked, water's binding among O on Ru and CO's barrier to burning among O on Rh (with 0.44 of a layer, against the measured 0.5), and the mean absolute error was 0.18 eV (20% of the mean size) in rev-vdW-DF2, 0.33 (37%) in r²SCAN+rVV10, 0.18 (21%) in optB88-vdW and 0.27 (30%) in RPBE. These are too few for a pass.", "A lower arrangement may exist. A fragment that is no step's reactant has seldom had such a start.", "Of 161 random states and tops on covered faces, a search twice as long from another seed found one lower by over 0.1 eV for 29 (18%), by 1.12 eV at most, and only a higher one for 25. It found one for 1 of the 2 that had none.", "In 14 random cases with no spin in the narrower cells, VASP's r²SCAN+rVV10 gave the saddles' heights over their two ends within 0.008 eV of this program's on average (1.0% of their mean size), and 0.04 eV at worst."], "outcome": "On the lowest proposed path DFT couldn't converge this step's saddle, so the barrier is only an estimate, which may be too high or too low. The top is no stationary point: DFT relaxed it with its reacting coordinates held where PET-MAD's path was highest, and with springs on any other bond within the adsorbate that was about to part. ", "in_rev-vdW-DF2": {"apart": {"Ru(dmpd)2*": "C to 1 Ru (×2); C to 3 Ru", "H*": "H to 3 Ru"}, "at_the_top": {"bonds_to_the_slab_Å": {"C20–Ru(s)": [2.18], "C30–Ru(s)": [2.22], "C31–Ru(s)": [2.17, 2.24, 2.32], "H32–Ru(s)": [1.98], "H33–Ru(s)": [1.94], "H38–Ru(s)": [1.79, 1.9, 1.97]}, "own_bonds_Å": {"Ru1–C2": 2.17, "Ru1–C5": 2.18, "C2–C5": 1.42, "C5–C6": 1.51, "Ru1–C10": 2.22, "C5–C10": 1.44, "Ru1–C12": 2.2, "C10–C12": 1.42, "Ru1–C13": 2.1, "C12–C13": 1.44, "C12–C16": 1.5, "Ru1–C20": 2.36, "Ru1–H21": 1.92, "C20–H21": 1.18, "Ru1–C23": 2.32, "C20–C23": 1.45, "C23–C24": 1.5, "Ru1–C28": 2.33, "C23–C28": 1.41, "C28–C30": 1.49, "C30–C31": 1.48, "C31–H32": 1.19, "C31–H33": 1.16, "C30–C34": 1.52}, "bader_charge_e": -0.39, "bader_charges_e": {"Ru1": 0.62, "C2": -0.11, "C5": -0.07, "C6": 0.02, "C10": -0.1, "C12": -0.05, "C13": -0.1, "C16": 0.02, "C20": -0.25, "C23": -0.04, "C24": 0.03, "C28": -0.11, "C30": -0.06, "C31": -0.34, "C34": 0.02}, "work_function_eV": {"the_layer_alone": 5.3, "with_it": 3.97}, "wavenumbers_cm-1": "23 36 57 69 80 98 105 117 134 140 161 171 173 182 211 227 233 247 277 285 294 339 353 366 379 395 399 412 432 446 460 476 511 513 540 572 584 591 609 689 760 802 810 843 853 870 873 905 908 923 955 964 975 978 980 990 996 998 1006 1006 1010 1046 1050 1110 1136 1142 1176 1181 1216 1229 1266 1268 1313 1339 1343 1351 1354 1355 1365 1373 1390 1404 1411 1420 1424 1425 1432 1433 1444 1470 1473 1482 2008 2089 2314 2816 2891 2904 2924 2926 2947 2961 2984 2986 2990 2994 2994 3008 3016 3024 3029 3032 3060 3102", "to_the_nearest_spectators_Å": ["H9–H(l) 2.14", "H9–H(l) 2.60", "H17–H(l) 2.81"], "structure_Å": "Ru1 0.00 0.00 3.49; C2 1.15 -0.66 5.20; H3 0.59 -0.37 6.10; H4 2.21 -0.43 5.26; C5 0.81 -1.80 4.42; C6 1.91 -2.67 3.85; H7 2.87 -2.13 3.80; H8 2.05 -3.55 4.50; H9 1.67 -3.04 2.84; C10 -0.53 -2.09 4.00; H11 -0.64 -2.93 3.30; C12 -1.68 -1.26 4.16; C13 -1.57 -0.02 4.89; H14 -1.21 0.00 5.92; H15 -2.40 0.68 4.72; C16 -2.95 -1.64 3.46; H17 -2.78 -2.34 2.63; H18 -3.63 -2.13 4.19; H19 -3.48 -0.76 3.07; C20 -1.02 1.66 2.15; H21 -0.84 0.53 1.85; H22 -2.09 1.79 2.37; C23 -0.17 2.29 3.14; C24 -0.81 3.25 4.10; H25 -1.83 2.95 4.37; H26 -0.87 4.24 3.61; H27 -0.21 3.36 5.01; C28 1.20 1.99 3.25; H29 1.64 2.44 4.15; C30 2.26 1.56 2.30; C31 2.18 0.26 1.60; H32 1.26 -0.42 1.90; H33 3.10 -0.40 1.86; C34 3.63 1.90 2.87; H35 4.46 1.50 2.25; H36 3.75 1.45 3.88; H37 3.77 2.99 2.96; H38 -0.68 3.29 1.00; Ru(s) -0.67 1.81 0.01; Ru(s) 2.10 1.83 0.10; Ru(s) 0.71 -0.55 0.00; Ru(s) 3.48 -0.55 -0.03; Ru(s) -1.99 4.20 -0.03; Ru(s) 0.73 4.21 -0.02; H(l) 0.69 -3.65 1.04; H(l) 3.45 -3.65 1.05; H(l) -4.67 -3.68 1.04"}}, "notes": ["Some of the clean face's values are from a cell of another width.", "The clean face's top is no saddle."], "notes_on_the_results": {"doubts": ["Another path has a saddle in rev-vdW-DF2, at +0.68 eV from this top."]}, "run_times": ["a search for a fragment's layers with the learned potential PET-MAD (138 atoms): 2,236 s on 16 vCPUs (AMD EPYC).", "anneals by molecular dynamics, and relaxations with a learned potential, and not DFT (108 atoms): 97 s on one shared H100.", "relaxations with a learned potential, and not DFT (108 atoms): 1 s on one shared H100.", "rev-vdW-DF2 relaxation of a slab in our DFT code, 5 runs (108 atoms): 61 to 206 s each on 16 vCPUs (AMD EPYC, Intel Xeon).", "rev-vdW-DF2 single point on a slab in our DFT code, with a search for lower electronic states, 4 runs (108 to 146 atoms): 52 to 972 s each on 16 vCPUs (AMD EPYC).", "a search for a fragment's poses with the learned potential PET-MAD (137 atoms): 585 s on 16 vCPUs (AMD EPYC).", "a search for a step's saddles with the learned potential PET-MAD, 3 runs (138 to 146 atoms): 7,034 to 9,706 s each on 16 vCPUs (AMD EPYC, Intel Xeon).", "a search for a fragment's poses among spectators with the learned potential PET-MAD (145 atoms): 824 s on 16 vCPUs (Intel Xeon).", "rev-vdW-DF2 search for a saddle and its ends in our DFT code, with the learned potential PET-MAD choosing the steps, 2 runs (146 atoms): 4,754 to 12,707 s each on 16 vCPUs (AMD EPYC).", "r²SCAN+rVV10 single point on a slab in our DFT code, with a search for lower electronic states, 2 runs (108 to 146 atoms): 416 to 637 s each on 16 vCPUs (AMD EPYC).", "optB88-vdW single point on a slab in our DFT code, with a search for lower electronic states, 2 runs (108 to 146 atoms): 87 to 190 s each on 16 vCPUs (AMD EPYC, Intel Xeon).", "RPBE single point on a slab in our DFT code, with a search for lower electronic states, 2 runs (108 to 146 atoms): 66 to 115 s each on 16 vCPUs (AMD EPYC).", "rev-vdW-DF2 force constants of an adsorbate by finite differences in our DFT code, 7 runs (146 atoms): 1,153 to 3,948 s each on 16 vCPUs (AMD EPYC, Intel Xeon)."]}